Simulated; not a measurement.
{"formula": "Mg5Au6Zn", "space_group": "Immm", "property": "electric field gradients and quadrupole couplings", "method": {"name": "r²SCAN", "program": "dft", "known_error": "In our tests on 74 crystals, 83 quadrupole couplings of various elements lay typically 10% from the measured ones, and within 25% four times in five, though small ones can be far off."}, "notes": ["Spin–orbit coupling is left out, which can move the gradients at and beside Au. In our tests it moved some heavy elements' by next to nothing, and Bi's in Bi₂Se₃ by over half."], "caution": "Some of these results are doubtful; see the notes after them.", "structure": {"cell": {"a": 4.604, "b": 6.486, "c": 13.788}, "sites": [["Mg", "2a", 0, 0, 0], ["Mg", "4i", 0, 0, 0.3286], ["Mg", "4j", 0.5, 0, 0.166], ["Au", "4h", 0, 0.2409, 0.5], ["Au", "8l", 0, 0.2558, 0.1621], ["Zn", "2d", 0.5, 0, 0.5]], "relaxed_in": "r²SCAN", "starting_structure": "a calculated one from the Alexandria database"}, "values": {"sites": null}, "ground_state": {"method": "r²SCAN", "program": "dft", "energy_above_hull_meV_per_atom": 3, "magnetic_order": "none"}, "notes_on_the_results": {"notes": ["The gradients are for atoms at rest. Vzz is the tensor's principal value of largest size, in 10²¹ V/m², and η its asymmetry. C_Q is the size of eQVzz/h, for ¹⁹⁷Au, which has spin 3/2 and Q = +547 mb (Stone, IAEA, INDC(NDS)-0833, 2021). A site's number counts its element's sites in the structure's order. None is given as a value, since a gradient at Au didn't settle.", "The gradient at Au1 didn't settle, since its Vzz of about −4.10 changes by 1.09 on a coarser mesh of k-points.", "The gradient at Au2 didn't settle, since its Vzz of about −2.45 changes by 0.97 on a coarser mesh of k-points.", "Vzz at other sites: Mg1 −0.29, Mg2 +0.17, Mg3 +0.02, Zn −0.26 (with η = 0.83, so of unsure sign).", "At another element's site that isn't called unsure, a coarser mesh of k-points may change the gradient by up to a quarter, or by 0.04 × 10²¹ V/m² where it is small."]}, "run_times": {"this_property": ["r²SCAN single point with electric field gradients, 2 runs (12 atoms, 800 eV cutoff): 26 s (480 k-points) and 44 s (960 k-points) on 16 vCPUs (AMD EPYC)."]}}